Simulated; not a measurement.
{"formula": "AgPO2F2", "space_group": "C2/c", "property": "orbital make-up of the electronic states", "method": {"name": "r²SCAN, with Löwdin's projections of the states", "program": "our DFT code", "known_error": "In our tests on 61 crystals, our DFT code and VASP agreed within 0.05 eV on a centre and 1 point on a share nine times in ten, but another choice of orbitals often changes a share by 10 to 60% of itself, and typically moves a centre by 0.1 eV, or by 0.3 for an early metal's d and 0.7 for a metal's p."}, "notes": ["Our DFT code projects the states on free atoms' orbitals, made orthogonal by Löwdin's method, and our own script averages over energy, so counts and shares are approximate.", "A shell's centre is the mean energy of the middle 80% of its filled states, over all its element's atoms, and its marks are the means around their 10% and 90% points. Its count includes its share of the bonds, so a formally empty shell has one too.", "What a shell has below the lowest energy that is counted, as in the 2s bands of N, O and F, is left out, so its count can be short.", "Energies are from the valence-band top, and states are counted down to −12 eV. A shell may have gaps between its marks, so its centre is a mean and needn't be a level. Weight in a distant band can pull a mark far out, and the centre too.", "The shares of the highest filled and the lowest empty state are means over any states that are degenerate with them. Those within 0.3 eV can differ, since a flatter band nearby can outweigh that state.", "The remaining notes are on the crystal's structure and ground state.", "r²SCAN puts Cu's and Ag's filled d levels too high, so such a compound's gap is typically 0.8 to 1.5 eV too narrow, and can close."], "caution": "Some of these results are doubtful; see the notes after them.", "structure": {"cell": {"a": 11.615, "b": 24.221, "c": 5.985, "beta": 116.49}, "sites": [["Ag", "8f", 0.0715, 0.0585, 0.0291], ["Ag", "8f", 0.1634, 0.1875, 0.8926], ["P", "4e", 0, 0.1882, 0.25], ["P", "4e", 0, 0.6851, 0.25], ["P", "8f", 0.241, 0.0686, 0.687], ["O", "8f", 0.0034, 0.1574, 0.0375], ["O", "8f", 0.123, 0.2838, 0.8693], ["O", "8f", 0.1351, 0.0383, 0.4774], ["O", "8f", 0.2202, 0.0899, 0.8991], ["F", "8f", 0.0065, 0.3565, 0.559], ["F", "8f", 0.1136, 0.2297, 0.355], ["F", "8f", 0.1367, 0.4673, 0.2137], ["F", "8f", 0.2163, 0.3831, 0.4291]], "relaxed_in": "r²SCAN", "starting_structure": "a calculated one from the Materials Project"}, "values": {"filled_shells": {"Ag 4d": {"electrons_per_atom": 9.9, "centre_eV": -1.56, "lower_mark_eV": -3.4, "upper_mark_eV": -0.7}, "P 3p": {"electrons_per_atom": 1.0, "centre_eV": -6.99, "lower_mark_eV": -9.1, "upper_mark_eV": -3.1}, "O 2p": {"electrons_per_atom": 5.0, "centre_eV": -4.27, "lower_mark_eV": -7.1, "upper_mark_eV": -1.8}, "F 2p": {"electrons_per_atom": 5.5, "centre_eV": -6.74, "lower_mark_eV": -9.6, "upper_mark_eV": -4.7}}, "shares_within_0.3_eV_of_the_valence_band_top_percent": {"Ag 4d": 68, "O 2p": 28, "P 3p": 1, "F 2p": 1, "the rest": 2}, "shares_within_0.3_eV_of_the_conduction_band_bottom_percent": {"O 2p": 8, "Ag 4d": 4, "F 2p": 3, "the rest": 86}, "shares_of_the_highest_filled_state_percent": {"Ag 4d": 66, "O 2p": 30, "F 2p": 1, "P 3p": 1, "the rest": 2}, "shares_of_the_lowest_empty_state_percent": {"O 2p": 6, "Ag 4d": 4, "F 2p": 3, "the rest": 88}}, "ground_state": {"method": "r²SCAN", "program": "our DFT code", "energy_above_hull_meV_per_atom": 0, "magnetic_order": "none"}, "notes_on_the_results": {"notes": ["The rest of the states lies in shells that aren't named, such as most elements' outer s, or in no orbital, as between the atoms. At the conduction-band bottom it is so large that the named shells are a poor description. Most metals' empty p shells aren't projected on, so their neighbours' counts and shares take in part of that weight."]}, "run_times": {"this_property": ["Our DFT code, r²SCAN single point with density of states (48 atoms, 5×5×5 k-mesh, 10×10×10 k-mesh for the density of states): 6.6 min on 16 vCPUs (AMD EPYC)."]}}